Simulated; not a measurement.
{"material": "amorphous SiO₂/largely crystalline HfO₂ with an oxide layer of 75% Sc and 25% Bi", "family": "dipole layers between amorphous silica and largely crystalline hafnia", "design": {"dopant": "Bi", "codopant": "Sc", "share": 75}, "added_cations_1e14_per_cm2": {"Bi": 1.81, "Sc": 5.44}, "method": "Learned potentials made this structure. NEP89 quenched the two films, and PET-MAD relaxed them, and then, with every mass set to 25 u, melted the middle of the stack at 5000 K, held it at 3200 K for 4.5 ps, cooled it to 1400 K in 9 ps and then to 100 K, and relaxed it. r²SCAN at 500 eV (PAW, Γ point, dipole correction) then relaxed it for up to 12 steps, towards 0.12 eV/Å. Atoms tagged 0 stayed where the potentials put them, and those tagged 2 moved as one body. The undoped stacks' and crystalline oxides' values were calculated beforehand in the DFT code, with the same PAW files. A threshold shift is the vacuum step of a blank, which is the same stack with a layer of HfO₂, less this stack's.", "check_against_measurements": "This method missed its check: for six elements, differences between mean shifts were 0.32 V off, where 0.25 was allowed and predicting no change gives 0.44. That supports a large change's direction, and not its size. The other quantities are unchecked. No measured shift was compared for Bi. Measured with Sc alone, in other stacks: −0.05 V for a whole film of its oxide, with fixed charge taken out (Adachi et al., ECS Transactions 11(4), 157, 2007).", "limits": "There is no silicon channel, gate metal or fixed charge, and the layer was put at the interface by hand. The potentials have no explicit long-range electrostatics. PET-MAD's energies favour large dipoles more than r²SCAN's do, so it probably exaggerates differences between layers. The slab's free faces can set its gap. The melt's height is fixed by an assumed volume for each oxide, which the added thickness mostly repeats.", "note": "This is one small glass. Its step scatters from glass to glass by 0.6 to 1.2 V, depending on the layer, so only the mean of many is a prediction. A state's shares are as the DFT code divides it among the atoms, and another division would give other shares.", "zero_of_the_shifts": "The blank only adds HfO₂ to HfO₂, which should shift nothing, yet its vacuum step lies 0.26 ± 0.05 V from that of the stack with no layer, for an unknown cause. So the zero of these shifts is unsure by about that much, and those from the blank were mostly more negative than the measured ones.", "threshold_shift_of_all_cells_V": {"mean": -0.292, "standard_error": 0.066, "cells": 126, "mean_from_the_stack_with_no_layer": -0.022}, "r2SCAN": {"vacuum_step_hafnia_less_silica_eV": -2.202, "slab_gap_eV": 3.714, "highest_filled_state_shares": {"O": 0.94, "Si": 0.03, "Hf": 0.0, "Bi": 0.0, "Sc": 0.02}, "lowest_empty_state_shares": {"O": 0.39, "Si": 0.0, "Hf": 0.61, "Bi": 0.0, "Sc": 0.0}, "threshold_shift_V": 0.806, "largest_force_left_eV_per_angstrom": 0.512, "dopants": {"Bi": {"effective_coordination_number": 3.01, "oxygen_bond_angstrom": 2.105, "share_of_its_oxygens_on_Si": 0.17, "share_of_its_oxygens_on_Hf": 0.5}, "Sc": {"effective_coordination_number": 4.76, "oxygen_bond_angstrom": 2.061, "share_of_its_oxygens_on_Si": 0.38, "share_of_its_oxygens_on_Hf": 0.48}}, "Si_O_Si_bridges": 44, "oxygens_on_one_Si": 8, "O_O_bonds": 0}, "structure_from_the_learned_potentials": {"cell_angstrom": [10.5, 10.5, 29.0], "elements": "O O Si O Si O O O O O Si Si O O O O O O O Si O O Si O O O O O Si O O O O Si O Si O Si O O Si O O O Si O O O Si O Si Si Si Si Si O O O O O O O O O Si Si Si Si O Si O Si O O O Hf O O O O O O O Hf Hf O O O O O Hf Hf O O O O O O Hf Hf O O Hf O Hf O O Hf Hf O Hf Hf O O Hf O Hf O O Hf O O O O O O Hf O Hf O O Hf O O O Hf O Hf Hf O O Hf Hf O O O Bi Sc O O Sc O O O O O Sc O O Sc Bi O Sc Sc", "tags": "11101100100001111100010011001010101110101001101101000000001100000111111121221212111222211121221111211111122112211222122221212222112211121122211211111111111111111111", "positions_angstrom": [[0.327, 5.64, 12.141], [10.365, 4.661, 9.641], [2.352, 0.273, 9.451], [2.556, 7.418, 8.707], [2.051, 1.954, 12.103], [5.998, 10.194, 14.708], [2.048, 0.667, 7.88], [3.734, 3.728, 5.947], [1.318, 9.603, 9.834], [0.396, 8.59, 7.663], [4.088, 7.032, 8.357], [5.14, 9.681, 6.828], [4.251, 5.845, 7.269], [9.719, 9.85, 12.452], [0.917, 9.109, 14.448], [8.027, 4.371, 12.247], [0.397, 7.236, 9.976], [6.465, 3.799, 17.675], [7.866, 5.01, 7.558], [4.957, 4.532, 6.631], [5.914, 10.472, 8.029], [8.242, 10.488, 9.231], [1.022, 4.642, 8.52], [4.654, 8.32, 7.567], [6.675, 1.818, 10.532], [6.26, 9.125, 10.219], [7.579, 8.41, 7.858], [7.849, 2.363, 8.297], [9.661, 0.979, 12.276], [9.134, 9.117, 5.786], [0.593, 1.577, 12.646], [1.551, 3.405, 7.608], [7.014, 4.429, 9.875], [1.189, 8.236, 9.011], [5.818, 2.493, 13.047], [10.226, 5.96, 10.702], [4.407, 8.262, 11.683], [7.139, 3.821, 8.377], [3.712, 5.628, 11.616], [9.204, 5.132, 5.415], [3.161, 4.26, 10.903], [6.347, 9.361, 5.752], [3.873, 10.435, 6.155], [2.426, 4.715, 9.506], [4.842, 9.62, 10.85], [7.524, 7.031, 5.671], [6.262, 6.262, 11.78], [2.174, 1.437, 10.532], [2.306, 0.413, 6.297], [3.81, 10.067, 9.68], [7.704, 5.474, 6.009], [7.001, 9.549, 8.853], [0.225, 5.644, 5.802], [2.143, 3.384, 6.067], [7.676, 8.526, 6.233], [5.615, 3.677, 7.848], [6.231, 4.824, 5.602], [2.024, 1.841, 5.563], [4.979, 6.698, 9.622], [9.23, 1.614, 10.83], [0.423, 7.21, 5.346], [0.58, 5.734, 7.396], [1.295, 9.807, 5.631], [1.266, 4.502, 5.238], [0.193, 8.676, 6.071], [4.821, 6.73, 11.228], [7.468, 5.354, 11.125], [8.036, 1.506, 9.724], [8.645, 6.35, 10.683], [5.426, 2.051, 11.528], [4.409, 3.132, 10.822], [9.96, 8.915, 13.802], [9.143, 6.932, 21.928], [2.194, 5.407, 18.018], [7.394, 9.685, 23.701], [5.646, 8.396, 23.322], [9.425, 7.932, 18.563], [2.148, 4.412, 21.738], [7.741, 2.098, 16.146], [3.898, 2.002, 23.76], [7.441, 5.659, 20.07], [9.329, 2.896, 17.968], [3.836, 0.406, 20.151], [9.15, 3.153, 23.326], [0.395, 0.568, 22.227], [5.652, 4.404, 21.741], [0.399, 2.002, 23.755], [7.375, 0.436, 20.104], [0.361, 0.024, 19.925], [0.481, 2.929, 19.853], [9.144, 8.397, 23.32], [8.942, 9.584, 19.586], [3.891, 9.686, 23.696], [7.395, 7.244, 23.748], [3.479, 0.355, 15.86], [4.136, 8.5, 19.378], [3.846, 5.509, 20.11], [7.099, 7.673, 16.546], [7.395, 5.813, 22.221], [7.391, 1.83, 18.202], [8.912, 0.369, 18.061], [6.896, 4.602, 15.109], [5.58, 9.908, 19.655], [2.037, 2.668, 17.871], [2.299, 9.526, 19.678], [3.893, 7.246, 23.747], [3.895, 4.442, 23.693], [2.271, 4.044, 19.509], [0.414, 1.469, 18.217], [0.391, 9.688, 23.692], [3.894, 5.815, 22.221], [7.5, 6.941, 18.288], [7.409, 3.082, 19.807], [7.4, 2.0, 23.762], [3.896, 0.568, 22.234], [0.397, 4.443, 23.689], [3.565, 6.948, 18.194], [5.649, 9.655, 21.743], [2.146, 6.935, 21.924], [5.65, 3.15, 23.328], [2.148, 1.682, 21.939], [8.701, 1.499, 13.492], [5.645, 6.929, 21.931], [1.672, 7.847, 18.84], [2.143, 9.658, 21.738], [9.148, 4.407, 21.738], [2.148, 3.154, 23.324], [5.649, 1.679, 21.946], [3.725, 1.562, 17.485], [9.403, 7.421, 13.632], [9.146, 1.683, 21.942], [7.397, 0.565, 22.235], [0.33, 5.514, 19.95], [7.091, 8.524, 19.444], [0.38, 0.876, 16.299], [2.144, 8.398, 23.317], [5.513, 6.127, 18.227], [5.694, 4.456, 19.572], [0.395, 5.817, 22.216], [7.4, 4.441, 23.696], [9.14, 9.658, 21.741], [9.258, 4.133, 19.664], [0.351, 6.498, 17.949], [0.396, 7.247, 23.744], [2.181, 0.093, 18.019], [9.421, 4.077, 14.742], [6.936, 8.398, 14.57], [10.354, 5.746, 14.064], [0.308, 6.346, 16.038], [4.569, 2.568, 15.935], [2.047, 9.566, 16.009], [5.605, 0.756, 18.108], [2.136, 3.568, 11.936], [4.164, 3.154, 19.067], [8.812, 9.488, 14.906], [8.972, 5.433, 17.962], [4.662, 1.092, 14.327], [3.107, 1.423, 13.16], [3.198, 7.942, 16.588], [7.658, 3.265, 13.705], [5.142, 4.566, 16.137], [5.006, 0.441, 11.777], [9.124, 0.88, 15.439], [8.462, 4.087, 16.402]]}, "structure_after_r2SCAN": {"cell_angstrom": [10.5, 10.5, 29.0], "elements": "O O Si O Si O O O O O Si Si O O O O O O O Si O O Si O O O O O Si O O O O Si O Si O Si O O Si O O O Si O O O Si O Si Si Si Si Si O O O O O O O O O Si Si Si Si O Si O Si O O O Hf O O O O O O O Hf Hf O O O O O Hf Hf O O O O O O Hf Hf O O Hf O Hf O O Hf Hf O Hf Hf O O Hf O Hf O O Hf O O O O O O Hf O Hf O O Hf O O O Hf O Hf Hf O O Hf Hf O O O Bi Sc O O Sc O O O O O Sc O O Sc Bi O Sc Sc", "tags": "11101100100001111100010011001010101110101001101101000000001100000111111121221212111222211121221111211111122112211222122221212222112211121122211211111111111111111111", "positions_angstrom": [[0.128, 5.707, 12.084], [10.333, 4.642, 9.613], [2.26, 0.302, 9.449], [2.556, 7.418, 8.707], [1.783, 1.997, 12.022], [5.764, 10.603, 14.858], [2.048, 0.667, 7.88], [3.734, 3.728, 5.947], [1.3, 9.583, 9.857], [0.396, 8.59, 7.663], [4.088, 7.032, 8.357], [5.14, 9.681, 6.828], [4.251, 5.845, 7.269], [9.298, 10.05, 12.344], [0.214, 9.14, 14.408], [8.044, 4.688, 12.336], [0.392, 7.225, 9.94], [5.488, 4.458, 17.285], [7.866, 5.01, 7.558], [4.957, 4.532, 6.631], [5.914, 10.472, 8.029], [8.199, 10.508, 9.304], [1.022, 4.642, 8.52], [4.654, 8.32, 7.567], [6.496, 1.792, 10.454], [6.183, 9.09, 10.174], [7.579, 8.41, 7.858], [7.849, 2.363, 8.297], [9.359, 1.169, 12.314], [9.134, 9.117, 5.786], [0.338, 1.692, 12.671], [1.551, 3.405, 7.608], [7.013, 4.381, 9.915], [1.189, 8.236, 9.011], [5.498, 2.591, 12.935], [10.135, 5.98, 10.593], [4.296, 8.237, 11.616], [7.139, 3.821, 8.377], [3.699, 5.557, 11.638], [9.204, 5.132, 5.415], [3.071, 4.236, 10.876], [6.347, 9.361, 5.752], [3.873, 10.435, 6.155], [2.39, 4.773, 9.499], [4.773, 9.605, 10.805], [7.524, 7.031, 5.671], [6.207, 6.318, 11.737], [1.882, 1.485, 10.458], [2.306, 0.413, 6.297], [3.748, 10.169, 9.69], [7.704, 5.474, 6.009], [7.001, 9.549, 8.853], [0.225, 5.644, 5.802], [2.143, 3.384, 6.067], [7.676, 8.526, 6.233], [5.615, 3.677, 7.848], [6.231, 4.824, 5.602], [2.024, 1.841, 5.563], [4.952, 6.631, 9.611], [9.033, 1.83, 10.855], [0.423, 7.21, 5.346], [0.58, 5.734, 7.396], [1.295, 9.807, 5.631], [1.266, 4.502, 5.238], [0.193, 8.676, 6.071], [4.747, 6.706, 11.198], [7.426, 5.454, 11.062], [7.918, 1.537, 9.728], [8.564, 6.405, 10.462], [5.234, 1.996, 11.445], [4.217, 3.044, 10.69], [9.327, 9.004, 13.62], [8.013, 7.557, 21.562], [1.085, 6.044, 17.664], [6.264, 10.31, 23.335], [4.516, 9.021, 22.955], [8.278, 8.494, 18.235], [1.018, 5.037, 21.372], [6.736, 2.595, 15.719], [2.767, 2.627, 23.394], [6.202, 6.331, 19.755], [8.303, 3.399, 17.636], [2.723, 1.029, 19.814], [8.02, 3.778, 22.96], [-0.735, 1.193, 21.861], [4.521, 5.029, 21.375], [-0.731, 2.627, 23.389], [6.269, 1.027, 19.765], [-0.772, 0.622, 19.476], [-0.544, 3.503, 19.529], [8.014, 9.022, 22.954], [7.788, 10.193, 19.181], [2.761, 10.311, 23.33], [6.265, 7.869, 23.382], [2.739, 0.884, 15.628], [3.002, 9.104, 19.097], [2.726, 6.11, 19.756], [6.142, 7.718, 16.077], [6.265, 6.438, 21.855], [6.307, 2.495, 17.715], [7.687, 0.878, 17.605], [6.342, 5.019, 14.664], [4.46, 10.561, 19.288], [0.926, 3.309, 17.422], [1.198, 10.151, 19.298], [2.762, 7.871, 23.381], [2.765, 5.066, 23.327], [1.173, 4.662, 19.134], [-0.598, 2.004, 17.756], [-0.739, 10.312, 23.326], [2.764, 6.44, 21.855], [6.392, 7.458, 17.985], [6.331, 3.697, 19.422], [6.269, 2.625, 23.396], [2.766, 1.193, 21.867], [-0.733, 5.068, 23.323], [2.508, 7.543, 17.889], [4.519, 10.28, 21.377], [1.016, 7.56, 21.557], [4.52, 3.775, 22.962], [1.018, 2.307, 21.573], [8.277, 1.636, 13.443], [4.515, 7.553, 21.565], [0.547, 8.551, 18.29], [1.013, 10.283, 21.372], [8.018, 5.032, 21.372], [1.018, 3.779, 22.958], [4.518, 2.304, 21.58], [2.71, 2.29, 17.081], [8.744, 7.563, 13.209], [8.016, 2.308, 21.576], [6.267, 1.19, 21.868], [-0.72, 6.103, 19.611], [5.917, 9.186, 18.872], [-0.712, 1.086, 16.041], [1.014, 9.023, 22.951], [4.385, 6.676, 17.852], [4.604, 5.044, 19.194], [-0.736, 6.442, 21.85], [6.27, 5.066, 23.33], [8.009, 10.283, 21.375], [8.228, 4.596, 19.367], [-0.784, 7.057, 17.668], [-0.734, 7.872, 23.377], [1.246, 0.776, 17.684], [8.894, 4.124, 14.675], [6.23, 8.651, 14.231], [9.512, 5.788, 13.658], [-1.096, 6.468, 15.845], [3.725, 3.201, 15.563], [1.24, 10.084, 15.772], [4.521, 1.455, 17.79], [1.989, 3.606, 11.891], [3.052, 3.766, 18.712], [8.125, 9.495, 14.697], [7.891, 5.965, 17.855], [4.259, 1.463, 14.352], [2.918, 1.391, 12.954], [2.416, 8.529, 16.272], [7.26, 3.422, 13.631], [4.495, 5.204, 15.543], [4.967, 0.372, 11.795], [7.871, 0.892, 15.36], [7.842, 4.803, 16.089]]}, "run_times": ["melt and quench of 2 cells with the learned potential PET-MAD, 64 runs (164 atoms): 3,296 to 5,388 s each on 4 vCPUs (AMD EPYC).", "r²SCAN relaxation, 126 runs (164 atoms): 92 to 1,962 s each on 16 vCPUs (AMD EPYC, Intel Xeon).", "HSE06 single point, 4 runs (164 atoms): 405 to 858 s each on 16 vCPUs (AMD EPYC, Intel Xeon)."]}